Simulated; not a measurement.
{"formula": "Cd4BeS5", "space_group": "I-4", "property": "Seebeck coefficient against doping and temperature", "of": {"carriers": "electrons"}, "method": {"name": "Boltzmann equation at a constant relaxation time, on r²SCAN's bands with spin–orbit coupling", "program": "The DFT code and BoltzTraP2 26.3.1"}, "notes": ["BoltzTraP2 interpolated the bands from 157 k-points that symmetry leaves distinct, and misses further points near the edges by about 2 meV.", "Each mass is that of one parabolic band with as many electrons and the same conductivity or Seebeck coefficient.", "The values without an axis are for grains of all orientations side by side.", "While one sign of carrier conducts, the coefficient depends on how the relaxation time changes with energy, and not on its length. The second set of values has scattering in proportion to the density of states, which in doped crystals missed measurements by more, nearly always falling short, and sometimes had the wrong sign.", "The highest power factor is sought among the dopings of 10¹⁷ to 10²¹ per cm³ that give the coefficient the carriers' own sign, and leave the Fermi level within 0.5 eV of the gap.", "Doping only moves the Fermi level in the static crystal's bands, which is crude at 10²¹ per cm³. Phonon drag and polarons are left out, and whether the crystal can be so doped or so heated isn't calculated.", "The remaining notes are on the crystal's structure and ground state.", "The gap in r²SCAN is typically 20 to 30% too narrow, by our tests."], "caution": "Some of these results are doubtful; see the notes after them.", "values": {"net_doping_per_cm3": [1e+18, 1e+19, 1e+20, 1e+21], "seebeck_coefficient_microvolt_per_K": {"300 K": [-286, -116, -31, null], "600 K": [-377, -191, -62, null], "900 K": [-433, -242, -91, null]}, "seebeck_coefficient_with_scattering_by_density_of_states_microvolt_per_K": {"300 K": [-236, -78, -12, null], "600 K": [-323, -140, -26, null], "900 K": [-375, -185, -43, null]}, "seebeck_coefficient_by_axis_microvolt_per_K": {"a": {"300 K": [-286, -116, -31, null], "600 K": [-377, -191, -62, null], "900 K": [-433, -242, -91, null]}, "c": {"300 K": [-286, -116, -31, null], "600 K": [-378, -191, -62, null], "900 K": [-433, -242, -91, null]}}, "conductivity_over_relaxation_time_1e18_per_ohm_m_s": {"300 K": [0.14, 1.3, 10, null], "600 K": [0.13, 1.2, 10, null], "900 K": [0.12, 1.2, 9.8, null]}, "conductivity_over_relaxation_time_by_axis_1e18_per_ohm_m_s": {"a": {"300 K": [0.14, 1.3, 10, null], "600 K": [0.13, 1.2, 10, null], "900 K": [0.12, 1.2, 9.7, null]}, "c": {"300 K": [0.14, 1.3, 10, null], "600 K": [0.13, 1.2, 10, null], "900 K": [0.12, 1.2, 9.9, null]}}, "fermi_level_above_the_conduction_band_bottom_eV": {"300 K": [-0.02, 0.08, 0.34, null], "600 K": [-0.09, 0.05, 0.33, null], "900 K": [-0.2, 0.0, 0.31, null]}, "conductivity_mass_in_electron_masses": {"300 K": [0.21, 0.22, 0.27, null], "600 K": [0.22, 0.23, 0.28, null], "900 K": [0.24, 0.24, 0.29, null]}, "seebeck_mass_in_electron_masses": {"300 K": [0.2, 0.2, 0.22, null], "600 K": [0.2, 0.21, 0.23, null], "900 K": [0.21, 0.21, 0.23, null]}, "highest_power_factor_over_relaxation_time_1e10_W_per_m_K2_s": {"300 K": 1.8, "600 K": 4.8, "900 K": 8.7}, "doping_at_that_power_factor_per_cm3": {"300 K": 8e+18, "600 K": 2e+19, "900 K": 4e+19}, "seebeck_coefficient_at_that_power_factor_microvolt_per_K": {"300 K": -130, "600 K": -135, "900 K": -137}, "gap_of_these_bands_eV": 2.02}, "structure": {"cell": {"a": 8.922, "c": 5.691}, "sites": [["Cd", "8g", 0.1045, 0.2902, 0.4999], ["Be", "2a", 0, 0, 0], ["S", "2c", 0, 0.5, 0.25], ["S", "8g", 0.0837, 0.8217, 0.786]], "relaxed_in": "r²SCAN", "starting_structure": "a calculated one, made by putting other elements into a structure from the Materials Project or the Crystallography Open Database and relaxing it with the learned potential PET-OMat"}, "ground_state": {"method": "r²SCAN", "program": "dft", "energy_above_hull_meV_per_atom": 25, "magnetic_order": "none"}, "notes_on_the_results": {"notes": ["The bands have a gap of 2.02 eV, against a gap of 2.04 eV without spin–orbit coupling.", "Within 0.3 eV of their bottom, the conduction bands have minima at Γ (one valley).", "A null Seebeck coefficient at one doping is where the Fermi level would lie over 0.5 eV beyond the gap, which wasn't calculated."], "on_the_method": {"known_error": "In our only tests with gaps over 1 eV in r²SCAN, on three oxides and TiCoSb, whose gaps reach 2.2 eV, it fell short of all 14 measured coefficients, typically by a third."}}, "run_times": {"this_property": ["r²SCAN+SOC single point with band energies, 3 runs (10 atoms, 45 k-points): from 18 s (bands at 31 k-points) to 37 s (bands at 81 k-points) on 16 vCPUs (AMD EPYC), summing to 83 s.", "BoltzTraP2, band interpolation and Boltzmann transport (10 atoms, 12 bands, 157 irreducible k-points): 6 s on 4 vCPUs (Intel Xeon).", "BoltzTraP2, band interpolation and search for valleys (10 atoms, 12 bands, 157 irreducible k-points): 4 s on 4 vCPUs (Intel Xeon).", "Together these used 23 vCPU-minutes."]}}